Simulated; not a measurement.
{"formula": "CsAgFeF6", "space_group": "Pnma", "property": "magnetic ordering temperature, exchange couplings and magnons", "method": {"name": "r²SCAN+U (U = 2.5 eV on Fe) fit to collinear orders' energies, with a classical Monte Carlo", "program": "The DFT code and UppASD 6.0.2", "known_error": "On oxides and fluorides with a U it was mostly too low, and came within a quarter of the measured ordering temperature for 7 of 9 in our first test but only 1 of 11 in a second, where it gave 0.1 to 2 times the measured one, and it was far too high for a ferromagnetic iodide."}, "notes": ["These values belong to the calculated collinear order, which may well not be the real one, and another order would have others.", "The couplings are from the energies of collinear orders, with the relaxed crystal held. 13 runs were made, in cells of up to 72 atoms. The k-meshes have 16 to 36 points. The order's distortion, which is averaged out of the structure, is left out of these runs too. It lowers the calculated order, so the model can understate that order's stability and its ordering temperature.", "The model leaves out anisotropy, which can hold a collinear order against a small gain.", "The Curie–Weiss temperature is much rougher than an ordering temperature, and can have the wrong sign where couplings compete.", "A coupling's neighbours are the number of such pairs that an atom of its first site has, on average.", "With a U the couplings and magnons may still be too strong. Classical spins order too low, which can hide that in the temperature.", "The remaining notes are on the crystal's structure and ground state.", "r²SCAN+U can choose the wrong magnetic order, or give one to a crystal that really has none."], "caution": "Some of these results are doubtful; see the notes after them.", "structure": {"cell": {"a": 7.301, "b": 7.607, "c": 10.575}, "sites": [["Cs", "4c", 0.0213, 0.25, 0.3753], ["Ag", "4c", 0.1926, 0.25, 0.7449], ["Fe", "4a", 0, 0, 0], ["F", "4c", 0.0676, 0.25, 0.0093], ["F", "4c", 0.4387, 0.25, 0.8388], ["F", "8d", 0.124, 0.5134, 0.8387], ["F", "8d", 0.2256, 0.555, 0.0836]], "relaxed_in": "r²SCAN+U (U = 2.5 eV on Fe)", "starting_structure": "a measured one from the Crystallography Open Database"}, "values": {"neel_temperature_K": null, "mean_field_temperature_K": null, "curie_weiss_temperature_K": -196, "model_keeps_the_order": false, "magnon_bandwidth_meV": null, "mean_spins_with_what_they_induce_μB": {"Ag": 1.0, "Fe": 5.0}, "chief_couplings": [{"pair": "Ag–Fe", "distance_Å": 3.59, "neighbours": 2, "spins": "half opposed", "J_meV": -4.3}, {"pair": "Ag–Fe", "distance_Å": 3.92, "neighbours": 2, "spins": "half opposed", "J_meV": -4.7}, {"pair": "Ag–Fe", "distance_Å": 5.99, "neighbours": 2, "spins": "half opposed", "J_meV": -0.28}, {"pair": "Ag–Ag", "distance_Å": 3.65, "neighbours": 2, "spins": "half opposed", "J_meV": -24.2}, {"pair": "Fe–Fe", "distance_Å": 3.8, "neighbours": 2, "spins": "opposed", "J_meV": -20.8}, {"pair": "Fe–Fe", "distance_Å": 6.43, "neighbours": 4, "spins": "half opposed", "J_meV": -0.43}]}, "ground_state": {"method": "r²SCAN+U", "program": "dft", "energy_above_hull_meV_per_atom": 0, "magnetic_order": "antiferromagnetic"}, "notes_on_the_results": {"notes": ["They are fitted to E = −Σ J e·e over pairs of unit vectors, so a positive J favours parallel spins. There are 7 couplings, out to 6.5 Å, which take in those of longer bonds. Of the couplings, 1 is too small to tell from none, and taken as none. The fit misses the energies by 0.25 meV per spin, where those energies span 55 meV per spin. Divalent silver is like divalent copper, for which KCuF₃ came out over four times too warm, and it has hardly been tested here. One of the orders lies 11 meV per spin below the calculated order.", "All of one atom's couplings add up to: Ag 0.00, Fe +41.5 meV. In such a sum each counts as positive where it favours this order. In the model, parallel spins lie 43 meV per spin above this order, with the structure held.", "Cooled in UppASD, the model ends in a spiral or canted state, 13 meV per spin below this order. That gain is 54.7% of the cooled state's energy. In that state the Ag–Ag pairs at 3.65 Å that are parallel in this order have a mean cosine of −1.00, and the Ag–Fe pairs at 3.92 Å that are parallel in this order have a mean cosine of 0.00.", "In a classical Monte Carlo (UppASD) the cooled state orders at 40 K, against 187 K in mean field. Since that state isn't the collinear order that was calculated, neither of its temperatures is given as a value. Many other orders have almost the same energy, and the order in which the simulated sample began may only be frozen in, so the Monte Carlo's figure is an upper bound.", "With the same couplings, quantum spins that all had one S would have mean-field and Curie–Weiss temperatures (S + 1)/S times as large as these classical ones. But the model's moments differ in size, and if the real spins do too, no such factor holds.", "The remaining notes are on the crystal's structure and ground state.", "In its magnetic order, a distortion strains the crystal by up to 0.4% and shifts atoms by up to 0.08 Å, which is averaged out in the structure that is given.", "The crystal has moments on Ag, which has no U, and in our tests on such compounds the gap in r²SCAN+U was typically a third of HSE06's."]}, "run_times": {"this_property": ["r²SCAN+U single point, 13 runs (spin-polarised): from 20 s (36 atoms, 36 k-points) to 75 s (72 atoms, 16 k-points) on 16 vCPUs (AMD EPYC), summing to 9.1 min.", "UppASD, classical Heisenberg Monte Carlo temperature scan with the model's ground state (16 spins and 80 couplings per cell, supercells of some thousands of spins): 50 s on 16 vCPUs (AMD EPYC).", "Together these used 2.6 vCPU-hours."]}}